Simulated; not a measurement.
{"formula": "Bi2FeF8", "space_group": "C2/m", "property": "infrared spectrum", "method": {"name": "r²SCAN+U (U = 2.5 eV on Fe), from the harmonic vibrations at Γ and the Born charges, with those charges from Berry phases, and with the electronic permittivity in HSE06", "program": "dft", "known_error": "In our tests of r²SCAN on 200 measured infrared and Raman lines of 41 crystals, half of the frequencies were within 1.6% and nine in ten within 7%, soft ones worst, but no intensity was compared with a measurement; none of those tests was on a magnet."}, "notes": ["In our tests HSE06's electronic permittivity was 5% below the measured one in MnO, and 7 to 25% below PBEsol+U's in four oxides.", "By symmetry, the optical modes are 9Ag + 6Bg, seen in Raman spectra alone; and 6Au + 9Bu, seen in infrared spectra alone.", "Only a few kinds of bond are examined in naming a mode's motion, so it may also stretch others.", "The lines are at their harmonic, transverse frequencies. Stability away from Γ wasn't calculated. Intensities are areas, averaged over directions and for a mole of the formula as it's written. A relative one has the largest as 100, and is null where symmetry forbids the line. Brackets give the direction of the field that is absorbed. Only the main shares of the kinetic energy are given.", "The values leave out spin–orbit coupling.", "The remaining notes are on the crystal's structure and ground state.", "In our tests on five chlorides and bromides, the gap in r²SCAN with a U was up to 1.5 eV too narrow. We have tested no fluoride, whose gap may be several eV too narrow.", "With spin–orbit coupling a gap in r²SCAN+U is usually too narrow, so it needn't be nearer the real one than the gap without.", "r²SCAN+U can choose the wrong magnetic order, or give one to a crystal that really has none."], "caution": "Some of these results are doubtful; see the notes after them.", "structure": {"cell": {"a": 9.916, "b": 7.324, "c": 4.689, "beta": 109.29}, "sites": [["Bi", "4i", 0.3233, 0, 0.6447], ["Fe", "2a", 0, 0, 0], ["F", "4i", 0.1291, 0, 0.7529], ["F", "4i", 0.411, 0, 0.1625], ["F", "8j", 0.1485, 0.1898, 0.2637]], "relaxed_in": "r²SCAN+U (U = 2.5 eV on Fe)", "starting_structure": "a guess, made by putting other elements into another crystal's structure, and relaxing or resizing it with learned potentials"}, "values": {"infrared_active_lines": 15, "strongest_line_cm-1": 143, "its_intensity_km_per_mol": 790, "total_intensity_km_per_mol": 4211, "highest_polar_longitudinal_frequency_cm-1": 583, "lines": [{"frequency_cm-1": 79, "symmetry": "Ag", "relative_intensity": null, "raman_active": true, "kinetic_energy": "Bi 88%"}, {"frequency_cm-1": 101, "symmetry": "Au (∥ b)", "relative_intensity": 17, "raman_active": false, "kinetic_energy": "F 74%"}, {"frequency_cm-1": 102, "symmetry": "Bu (⊥ b)", "relative_intensity": 14, "raman_active": false, "kinetic_energy": "F 85%"}, {"frequency_cm-1": 106, "symmetry": "Bg", "relative_intensity": null, "raman_active": true, "kinetic_energy": "F 89%"}, {"frequency_cm-1": 106, "symmetry": "Ag", "relative_intensity": null, "raman_active": true, "kinetic_energy": "F 64%, Bi 36%"}, {"frequency_cm-1": 112, "symmetry": "Bg", "relative_intensity": null, "raman_active": true, "kinetic_energy": "F 95%"}, {"frequency_cm-1": 126, "symmetry": "Ag", "relative_intensity": null, "raman_active": true, "kinetic_energy": "Bi 66%, F 34%"}, {"frequency_cm-1": 130, "symmetry": "Au (∥ b)", "relative_intensity": 96, "raman_active": false, "kinetic_energy": "F 85%, Bi 15%"}, {"frequency_cm-1": 133, "symmetry": "Bg", "relative_intensity": null, "raman_active": true, "kinetic_energy": "Bi 60%, F 40%"}, {"frequency_cm-1": 143, "symmetry": "Bu (⊥ b)", "relative_intensity": 100, "raman_active": false, "kinetic_energy": "F 72%, Bi 21%"}, {"frequency_cm-1": 148, "symmetry": "Au (∥ b)", "relative_intensity": 0, "raman_active": false, "kinetic_energy": "F 85%"}, {"frequency_cm-1": 174, "symmetry": "Bu (⊥ b)", "relative_intensity": 80, "raman_active": false, "kinetic_energy": "F 78%"}, {"frequency_cm-1": 190, "symmetry": "Au (∥ b)", "relative_intensity": 0, "raman_active": false, "kinetic_energy": "F 96%"}, {"frequency_cm-1": 194, "symmetry": "Ag", "relative_intensity": null, "raman_active": true, "kinetic_energy": "F 100%"}, {"frequency_cm-1": 195, "symmetry": "Bg", "relative_intensity": null, "raman_active": true, "kinetic_energy": "F 80%, Bi 20%"}, {"frequency_cm-1": 201, "symmetry": "Bu (⊥ b)", "relative_intensity": 39, "raman_active": false, "kinetic_energy": "Fe 52%, F 41%"}, {"frequency_cm-1": 220, "symmetry": "Au (∥ b)", "relative_intensity": 11, "raman_active": false, "kinetic_energy": "F 51%, Fe 45%"}, {"frequency_cm-1": 224, "symmetry": "Ag", "relative_intensity": null, "raman_active": true, "kinetic_energy": "F 95%"}, {"frequency_cm-1": 237, "symmetry": "Bu (⊥ b)", "relative_intensity": 2, "raman_active": false, "kinetic_energy": "F 68%, Fe 29%"}, {"frequency_cm-1": 244, "symmetry": "Bg", "relative_intensity": null, "raman_active": true, "kinetic_energy": "F 97%"}, {"frequency_cm-1": 253, "symmetry": "Ag", "relative_intensity": null, "raman_active": true, "kinetic_energy": "F 99%"}, {"frequency_cm-1": 255, "symmetry": "Bu (⊥ b)", "relative_intensity": 0, "raman_active": false, "kinetic_energy": "F 55%, Fe 37%"}, {"frequency_cm-1": 292, "symmetry": "Ag", "relative_intensity": null, "raman_active": true, "kinetic_energy": "F 99%"}, {"frequency_cm-1": 304, "symmetry": "Bu (⊥ b)", "relative_intensity": 8, "raman_active": false, "kinetic_energy": "F 67%, Fe 32%", "motion": "stretches Fe–F"}, {"frequency_cm-1": 315, "symmetry": "Au (∥ b)", "relative_intensity": 64, "raman_active": false, "kinetic_energy": "F 85%", "motion": "stretches Fe–F"}, {"frequency_cm-1": 325, "symmetry": "Bg", "relative_intensity": null, "raman_active": true, "kinetic_energy": "F 100%", "motion": "stretches Fe–F"}, {"frequency_cm-1": 394, "symmetry": "Ag", "relative_intensity": null, "raman_active": true, "kinetic_energy": "F 99%", "motion": "stretches Fe–F"}, {"frequency_cm-1": 416, "symmetry": "Bu (⊥ b)", "relative_intensity": 20, "raman_active": false, "kinetic_energy": "F 95%", "motion": "stretches Fe–F"}, {"frequency_cm-1": 487, "symmetry": "Bu (⊥ b)", "relative_intensity": 82, "raman_active": false, "kinetic_energy": "F 91%", "motion": "stretches Fe–F"}, {"frequency_cm-1": 521, "symmetry": "Ag", "relative_intensity": null, "raman_active": true, "kinetic_energy": "F 98%", "motion": "stretches Fe–F"}]}, "ground_state": {"method": "r²SCAN+U", "program": "dft", "energy_above_hull_meV_per_atom": 24, "magnetic_order": "antiferromagnetic"}, "notes_on_the_results": {"notes": ["The second strongest line, at 130 cm⁻¹, is 96% as strong as the strongest, so a small error could make them change places.", "The Born charges, as means over directions and each element's atoms, are 4.43 for Bi, 2.56 for Fe and −1.43 for F. A line's dipole needn't follow from the mean Born charges, since their principal values run from −2.60 to −0.51 for F."]}, "run_times": {"this_property": ["r²SCAN+U finite-difference Γ-point phonons with their ground state (22 atoms, 48 k-points, spin-polarised): 7.2 min on 16 vCPUs (Intel Xeon).", "r²SCAN+U single point with Berry-phase polarisation, 21 runs (22 atoms, 75 k-points, spin-polarised): 17 to 83 s each on 16 vCPUs (Intel Xeon), summing to 16 min.", "HSE06 single point (22 atoms, 16 k-points, spin-polarised): 3.6 min on 16 vCPUs (Intel Xeon).", "HSE06 DFPT permittivity and Born charges with their ground state (22 atoms, 16 k-points, further k-points of its own for the field's response, spin-polarised): 4.3 min on 32 vCPUs (Intel Xeon).", "Together these used 9.5 vCPU-hours."]}}